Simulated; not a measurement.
{"material": "amorphous SiO₂/largely crystalline HfO₂ with an oxide layer of 50% P and 50% Zr", "family": "dipole layers between amorphous silica and largely crystalline hafnia", "design": {"dopant": "Zr", "codopant": "P", "share": 50}, "added_cations_1e14_per_cm2": {"P": 3.63, "Zr": 3.63}, "method": "Learned potentials made this structure. NEP89 quenched the two films, and PET-MAD relaxed them, and then, with every mass set to 25 u, melted the middle of the stack at 5000 K, held it at 3200 K for 4.5 ps, cooled it to 1400 K in 9 ps and then to 100 K, and relaxed it. r²SCAN at 500 eV (PAW, Γ point, dipole correction) then relaxed it for up to 12 steps, towards 0.12 eV/Å. Atoms tagged 0 stayed where the potentials put them, and those tagged 2 moved as one body. The undoped stacks' and crystalline oxides' values were calculated beforehand in the DFT code, with the same PAW files. A threshold shift is the vacuum step of a blank, which is the same stack with a layer of HfO₂, less this stack's. In trials with P alone, no chain of bonds joined the silica to the hafnia in 3 of 16 cells. The shift of such a cell is that of two separate faces with the oxide between them, and not of a bonded gate stack.", "check_against_measurements": "This method missed its check: for six elements, differences between mean shifts were 0.32 V off, where 0.25 was allowed and predicting no change gives 0.44. That supports a large change's direction, and not its size. The other quantities are unchecked. No measured shift was compared for P. No measured shift was compared for Zr.", "limits": "There is no silicon channel, gate metal or fixed charge, and the layer was put at the interface by hand. The potentials have no explicit long-range electrostatics. PET-MAD's energies favour large dipoles more than r²SCAN's do, so it probably exaggerates differences between layers. The slab's free faces can set its gap. The melt's height is fixed by an assumed volume for each oxide, which the added thickness mostly repeats.", "note": "This is one small glass. Its step scatters from glass to glass by 0.6 to 1.2 V, depending on the layer, so only the mean of many is a prediction. A state's shares are as the DFT code divides it among the atoms, and another division would give other shares.", "zero_of_the_shifts": "The blank only adds HfO₂ to HfO₂, which should shift nothing, yet its vacuum step lies 0.26 ± 0.05 V from that of the stack with no layer, for an unknown cause. So the zero of these shifts is unsure by about that much, and those from the blank were mostly more negative than the measured ones.", "threshold_shift_of_all_cells_V": {"mean": -0.347, "standard_error": 0.082, "cells": 127, "mean_from_the_stack_with_no_layer": -0.082}, "r2SCAN": {"vacuum_step_hafnia_less_silica_eV": -1.771, "slab_gap_eV": 4.017, "highest_filled_state_shares": {"O": 0.95, "Si": 0.0, "Hf": 0.05, "Zr": 0.0, "P": 0.0}, "lowest_empty_state_shares": {"O": 0.44, "Si": 0.0, "Hf": 0.45, "Zr": 0.11, "P": 0.0}, "threshold_shift_V": 0.096, "largest_force_left_eV_per_angstrom": 0.11, "dopants": {"P": {"effective_coordination_number": 3.98, "oxygen_bond_angstrom": 1.539, "share_of_its_oxygens_on_Si": 0.12, "share_of_its_oxygens_on_Hf": 0.44}, "Zr": {"effective_coordination_number": 4.74, "oxygen_bond_angstrom": 2.055, "share_of_its_oxygens_on_Si": 0.38, "share_of_its_oxygens_on_Hf": 0.38}}, "Si_O_Si_bridges": 42, "oxygens_on_one_Si": 12, "O_O_bonds": 0}, "structure_from_the_learned_potentials": {"cell_angstrom": [10.5, 10.5, 30.0], "elements": "O O O Si O O O Si Si Si O O O O Si O O O O O O O O O O Si Si O O O Si Si O Si O O Si O O O Si Si Si O Si O O Si O O O O O O O O Si O Si O O Si Si O Si O Si Si O Si O O O Hf O O Hf O O Hf O O O Hf O O Hf Hf Hf O O Hf Hf O O O Hf Hf O O O O O O O Hf O Hf Hf Hf O O O O O O O Hf O O Hf O O Hf O Hf O O O Hf Hf O Hf O O O O O O O O Hf Hf O O O O Zr O O O O O O O Zr O Zr O Zr O P P O O P P O O O", "tags": "10011101101011011000001010011010111000100000101001110010001011000011011122122111111212222111221121222212211112121222111122112111111121211222212111111111111111111111111111", "positions_angstrom": [[8.551, 8.34, 11.983], [8.244, 7.063, 5.206], [1.873, 1.411, 7.025], [6.192, 1.215, 12.277], [6.645, 10.152, 12.288], [9.69, 5.896, 15.03], [1.326, 9.439, 7.294], [7.945, 3.635, 13.408], [10.058, 2.79, 9.628], [7.905, 9.722, 8.501], [8.363, 4.977, 12.558], [9.821, 8.393, 6.484], [7.106, 4.219, 14.694], [5.522, 1.637, 10.876], [4.308, 3.884, 6.414], [3.143, 0.873, 11.351], [6.089, 4.558, 10.449], [9.495, 9.501, 8.831], [7.973, 9.884, 5.29], [5.726, 4.216, 5.691], [7.394, 2.097, 5.558], [3.8, 10.243, 7.519], [0.706, 2.434, 12.975], [7.485, 3.846, 7.607], [7.534, 6.157, 9.221], [7.238, 3.66, 5.994], [0.405, 1.994, 6.774], [1.045, 2.678, 10.343], [4.694, 6.211, 9.604], [1.698, 5.361, 7.761], [1.971, 6.99, 11.832], [2.68, 9.256, 8.142], [3.744, 3.592, 10.613], [2.166, 10.049, 11.18], [9.381, 1.913, 10.863], [7.784, 0.582, 7.62], [1.443, 4.853, 6.23], [3.001, 4.612, 5.72], [4.947, 4.024, 18.92], [8.394, 4.509, 5.216], [8.338, 4.94, 8.465], [3.43, 1.327, 7.414], [1.965, 6.646, 8.7], [0.536, 7.417, 8.757], [7.181, 8.906, 11.359], [4.382, 4.26, 8.018], [9.335, 4.22, 9.507], [0.031, 8.687, 7.887], [7.431, 8.528, 7.462], [2.315, 9.715, 9.626], [2.358, 8.616, 11.919], [2.994, 6.196, 12.812], [0.649, 3.451, 6.137], [0.347, 5.81, 5.427], [7.137, 9.617, 9.89], [4.195, 2.248, 6.327], [9.213, 5.822, 5.742], [9.158, 5.789, 7.369], [6.236, 6.21, 10.194], [9.852, 1.128, 5.894], [2.154, 6.383, 10.309], [3.979, 1.97, 10.47], [8.248, 0.815, 6.066], [3.086, 7.684, 8.081], [8.273, 8.459, 6.047], [10.147, 2.132, 8.17], [0.491, 6.558, 15.806], [4.62, 4.555, 9.62], [3.798, 1.894, 8.887], [0.386, 1.755, 11.567], [0.729, 0.168, 11.59], [7.272, 2.349, 12.7], [9.121, 1.049, 22.518], [5.197, 9.886, 23.219], [9.915, 8.183, 19.283], [3.923, 2.743, 24.417], [5.396, 6.206, 22.907], [7.77, 9.633, 19.782], [9.358, 8.031, 22.013], [3.438, 3.964, 20.359], [9.746, 5.979, 20.645], [5.001, 7.8, 18.715], [5.012, 1.257, 13.423], [2.817, 7.768, 24.163], [9.217, 3.131, 14.363], [1.029, 4.419, 22.724], [5.29, 2.673, 22.876], [7.75, 1.006, 24.055], [0.359, 6.415, 22.706], [0.44, 8.15, 15.229], [7.499, 2.486, 19.823], [4.116, 3.108, 17.258], [2.576, 4.422, 24.026], [3.378, 9.723, 24.612], [4.347, 5.027, 16.694], [7.116, 6.956, 21.845], [10.458, 2.617, 22.984], [2.055, 0.86, 20.106], [5.996, 8.154, 23.708], [6.845, 5.994, 24.404], [3.783, 4.326, 22.381], [6.311, 4.392, 22.5], [7.373, 5.914, 19.359], [8.711, 9.527, 24.017], [1.122, 8.364, 23.254], [5.518, 5.87, 18.421], [8.914, 3.822, 22.18], [5.732, 0.61, 20.141], [8.502, 4.382, 20.279], [7.972, 7.628, 23.578], [5.253, 9.444, 21.107], [9.119, 2.676, 24.536], [2.218, 3.058, 16.407], [1.446, 2.752, 24.589], [1.547, 6.177, 24.468], [1.101, 0.76, 23.048], [0.064, 0.021, 20.594], [0.894, 6.655, 19.269], [4.842, 2.282, 20.79], [4.426, 5.976, 20.413], [10.208, 9.856, 22.455], [3.85, 7.796, 22.505], [0.74, 1.156, 18.532], [8.634, 4.316, 15.963], [6.134, 0.063, 24.794], [8.237, 7.643, 20.258], [4.121, 10.398, 18.865], [10.262, 3.213, 16.507], [1.92, 4.806, 19.141], [3.594, 8.038, 20.48], [0.996, 3.158, 18.169], [2.716, 1.387, 14.388], [7.883, 4.32, 23.902], [2.956, 2.438, 18.822], [6.414, 0.945, 22.49], [1.746, 6.867, 21.088], [9.828, 3.75, 19.106], [6.644, 2.758, 24.385], [9.275, 6.052, 23.914], [3.8, 0.947, 22.541], [4.002, 6.034, 24.426], [9.595, 10.237, 18.879], [2.676, 1.142, 24.187], [2.47, 7.864, 18.626], [6.736, 6.409, 16.691], [10.276, 9.503, 17.135], [4.765, 1.902, 15.768], [9.079, 6.777, 13.086], [5.239, 6.607, 14.601], [0.194, 6.281, 17.348], [0.435, 6.796, 12.408], [3.987, 3.511, 14.005], [2.477, 9.609, 20.874], [1.778, 2.554, 21.069], [7.497, 7.617, 14.609], [0.8, 2.207, 14.927], [8.461, 1.188, 17.885], [3.914, 8.982, 17.498], [6.312, 7.498, 11.194], [3.631, 5.455, 14.536], [7.462, 3.494, 17.483], [6.293, 7.318, 15.49], [0.735, 9.504, 15.972], [1.901, 5.962, 15.359], [2.221, 9.513, 16.358], [7.388, 2.184, 18.294], [4.088, 2.015, 14.389], [5.988, 1.542, 18.168], [5.474, 8.517, 16.11], [0.388, 0.219, 15.1]]}, "structure_after_r2SCAN": {"cell_angstrom": [10.5, 10.5, 30.0], "elements": "O O O Si O O O Si Si Si O O O O Si O O O O O O O O O O Si Si O O O Si Si O Si O O Si O O O Si Si Si O Si O O Si O O O O O O O O Si O Si O O Si Si O Si O Si Si O Si O O O Hf O O Hf O O Hf O O O Hf O O Hf Hf Hf O O Hf Hf O O O Hf Hf O O O O O O O Hf O Hf Hf Hf O O O O O O O Hf O O Hf O O Hf O Hf O O O Hf Hf O Hf O O O O O O O O Hf Hf O O O O Zr O O O O O O O Zr O Zr O Zr O P P O O P P O O O", "tags": "10011101101011011000001010011010111000100000101001110010001011000011011122122111111212222111221121222212211112121222111122112111111121211222212111111111111111111111111111", "positions_angstrom": [[8.641, 8.294, 11.889], [8.244, 7.063, 5.206], [1.873, 1.411, 7.025], [6.276, 1.174, 12.221], [6.757, 10.124, 12.273], [9.815, 5.837, 14.926], [1.326, 9.439, 7.294], [8.032, 3.594, 13.34], [10.086, 2.801, 9.619], [7.905, 9.722, 8.501], [8.477, 4.922, 12.481], [9.821, 8.393, 6.484], [7.21, 4.217, 14.618], [5.592, 1.587, 10.821], [4.308, 3.884, 6.414], [3.215, 0.855, 11.341], [6.136, 4.542, 10.423], [9.495, 9.501, 8.831], [7.973, 9.884, 5.29], [5.726, 4.216, 5.691], [7.394, 2.097, 5.558], [3.8, 10.243, 7.519], [0.821, 2.503, 12.918], [7.485, 3.846, 7.607], [7.551, 6.17, 9.215], [7.238, 3.66, 5.994], [0.405, 1.994, 6.774], [1.094, 2.694, 10.29], [4.721, 6.202, 9.618], [1.698, 5.361, 7.761], [2.054, 6.982, 11.816], [2.68, 9.256, 8.142], [3.807, 3.569, 10.624], [2.222, 10.046, 11.18], [9.45, 1.928, 10.873], [7.784, 0.582, 7.62], [1.443, 4.853, 6.23], [3.001, 4.612, 5.72], [5.06, 3.972, 18.821], [8.394, 4.509, 5.216], [8.338, 4.94, 8.465], [3.43, 1.327, 7.414], [1.965, 6.646, 8.7], [0.536, 7.417, 8.757], [7.244, 8.864, 11.34], [4.382, 4.26, 8.018], [9.347, 4.224, 9.5], [0.031, 8.687, 7.887], [7.431, 8.528, 7.462], [2.313, 9.721, 9.621], [2.429, 8.608, 11.906], [3.103, 6.181, 12.758], [0.649, 3.451, 6.137], [0.347, 5.81, 5.427], [7.126, 9.576, 9.877], [4.195, 2.248, 6.327], [9.213, 5.822, 5.742], [9.158, 5.789, 7.369], [6.263, 6.199, 10.195], [9.852, 1.128, 5.894], [2.184, 6.371, 10.294], [4.043, 1.948, 10.458], [8.248, 0.815, 6.066], [3.086, 7.684, 8.081], [8.273, 8.459, 6.047], [10.147, 2.132, 8.17], [0.61, 6.496, 15.706], [4.656, 4.543, 9.616], [3.798, 1.894, 8.887], [0.472, 1.783, 11.538], [0.801, 0.194, 11.602], [7.327, 2.328, 12.636], [9.194, 0.994, 22.399], [5.271, 9.83, 23.1], [9.995, 8.125, 19.169], [3.997, 2.688, 24.297], [5.47, 6.151, 22.787], [7.875, 9.596, 19.686], [9.425, 7.982, 21.892], [3.532, 3.931, 20.247], [9.82, 5.92, 20.538], [5.094, 7.748, 18.604], [5.094, 1.185, 13.36], [2.89, 7.713, 24.043], [9.276, 3.048, 14.306], [1.102, 4.364, 22.604], [5.364, 2.618, 22.757], [7.824, 0.951, 23.935], [0.432, 6.36, 22.587], [0.572, 8.088, 15.13], [7.614, 2.381, 19.72], [4.22, 3.049, 17.178], [2.65, 4.367, 23.906], [3.451, 9.668, 24.492], [4.471, 4.961, 16.582], [7.188, 6.901, 21.725], [10.532, 2.562, 22.864], [2.162, 0.819, 20.02], [6.069, 8.099, 23.588], [6.919, 5.938, 24.284], [3.856, 4.271, 22.261], [6.384, 4.336, 22.38], [7.46, 5.856, 19.243], [8.784, 9.472, 23.897], [1.196, 8.308, 23.134], [5.611, 5.819, 18.308], [8.981, 3.762, 22.059], [5.873, 0.558, 20.036], [8.58, 4.332, 20.16], [8.045, 7.572, 23.458], [5.353, 9.391, 20.988], [9.193, 2.621, 24.416], [2.33, 3.009, 16.328], [1.519, 2.697, 24.469], [1.62, 6.122, 24.348], [1.174, 0.705, 22.928], [0.159, -0.028, 20.481], [1.0, 6.62, 19.154], [4.948, 2.223, 20.674], [4.514, 5.92, 20.293], [10.281, 9.801, 22.335], [3.924, 7.741, 22.385], [0.854, 1.106, 18.428], [8.74, 4.279, 15.88], [6.208, 0.008, 24.674], [8.315, 7.59, 20.141], [4.234, 10.352, 18.762], [10.378, 3.188, 16.415], [2.015, 4.752, 19.034], [3.682, 8.003, 20.362], [1.092, 3.107, 18.083], [2.805, 1.366, 14.295], [7.956, 4.264, 23.782], [3.059, 2.39, 18.737], [6.487, 0.889, 22.37], [1.831, 6.802, 20.978], [9.917, 3.694, 19.009], [6.718, 2.703, 24.265], [9.349, 5.997, 23.794], [3.874, 0.891, 22.421], [4.075, 5.979, 24.306], [9.716, 10.176, 18.764], [2.749, 1.087, 24.068], [2.565, 7.813, 18.514], [6.857, 6.381, 16.601], [10.458, 9.443, 17.045], [4.848, 1.833, 15.694], [9.156, 6.734, 13.015], [5.341, 6.621, 14.531], [0.286, 6.216, 17.246], [0.527, 6.774, 12.389], [4.129, 3.465, 13.92], [2.559, 9.55, 20.756], [1.839, 2.508, 20.968], [7.623, 7.578, 14.52], [0.905, 2.169, 14.852], [8.585, 1.125, 17.76], [4.056, 8.959, 17.384], [6.356, 7.461, 11.224], [3.771, 5.415, 14.458], [7.578, 3.432, 17.4], [6.421, 7.3, 15.412], [0.884, 9.445, 15.858], [2.034, 5.904, 15.294], [2.374, 9.452, 16.22], [7.51, 2.108, 18.186], [4.186, 1.973, 14.311], [6.111, 1.47, 18.051], [5.652, 8.519, 16.037], [0.524, 0.156, 14.99]]}, "run_times": ["melt and quench of 2 cells with the learned potential PET-MAD, 64 runs (170 atoms): 2,089 to 5,265 s each on 4 vCPUs (AMD EPYC, Intel Xeon).", "r²SCAN relaxation, 128 runs (170 atoms): 126 to 1,198 s each on 16 vCPUs (AMD EPYC, Intel Xeon).", "HSE06 single point, 4 runs (170 atoms): 763 to 935 s each on 16 vCPUs (Intel Xeon)."]}